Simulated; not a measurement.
{"formula": "Os2OBr8", "space_group": "C2/m", "property": "refractive index and optical absorption", "method": {"name": "r²SCAN+rVV10 by independent particles, moved to HSE06's gap, without excitons, local fields, phonons or spin–orbit coupling", "program": "dft", "known_error": "We have no test on magnets, and in our tests on 54 other crystals with direct gaps over 1.2 eV, it missed the refractive index measured below the gap by 3% on average."}, "notes": ["Spin–orbit coupling, which is left out, may change the gap and this spectrum.", "The onsets share the error of HSE06's gap. In our one test on a magnet of a 4d or 5d metal HSE06's gap was about 2 eV wider than the measured one, and in 44 magnetic insulators of 3d metals it missed by 0.7 eV on average.", "The remaining notes are on the crystal's structure and ground state.", "Without a U, the gap in r²SCAN+rVV10 of a compound with moments on an open d shell can be several times too narrow.", "The magnetic orders were compared without spin–orbit coupling, which is strong on Os, and can change which is lowest.", "r²SCAN+rVV10 can choose the wrong magnetic order, or give one to a crystal that really has none."], "caution": "Some of these results are doubtful; see the notes after them.", "structure": {"cell": {"a": 8.222, "b": 11.223, "c": 6.823, "beta": 96.46}, "sites": [["Os", "4i", 0.0946, 0, 0.2545], ["O", "2a", 0, 0, 0], ["Br", "4i", 0.1917, 0, 0.6228], ["Br", "4i", 0.376, 0, 0.1875], ["Br", "8j", 0.0922, 0.2174, 0.2696]], "relaxed_in": "r²SCAN+rVV10", "starting_structure": "a calculated one from the Alexandria database"}, "values": {"refractive_index_at_long_wavelengths": 2.86, "electronic_permittivity": 8.2, "refractive_index_at_589_nm": 2.66, "refractive_index_at_589_nm_by_polarisation": {"along b": 2.8, "nearly perpendicular to the ab plane": 2.6, "at 9° from a": 2.77}, "birefringence_at_long_wavelengths": 0.276, "birefringence_at_589_nm": 0.196, "abbe_number": null, "onset_of_direct_absorption_at_1_per_μm_eV": 1.19, "onset_above_band_gap_eV": 0.14, "onset_of_direct_absorption_at_10_per_μm_eV": 1.42, "direct_absorption_at_589_nm_per_μm": 36, "efficiency_of_an_ideal_solar_cell_0.5_μm_thick_by_direct_absorption_percent": 28.1}, "ground_state": {"method": "r²SCAN+rVV10", "program": "dft", "energy_above_hull_meV_per_atom": 42, "magnetic_order": "antiferromagnetic"}, "notes_on_the_results": {"notes": ["Every transition is moved up by 0.77 eV, which makes the least direct gap 1.19 eV, as in HSE06. The band gap in HSE06 is 1.05 eV, and without phonons nothing is absorbed between the two.", "The transition across r²SCAN+rVV10's least direct gap is weak: its Kane energy 2|p|²/m is 0.04 eV, as a mean over polarisations. The first transition at that point whose mean Kane energy is 1 eV or more lies 2.13 eV higher.", "The polarisations' onsets lie close together: their spread, from where one reaches 1 per μm to where all do, is 0.02 eV.", "Up to 8 eV, the mean ε₂, smoothed by 0.1 eV, has 5 peaks, of which the lowest in energy and the most prominent are 11 at 1.9 eV, 4.8 at 4.2 eV, 5.0 at 6.3 eV and 3.8 at 7.4 eV.", "Light of 589 nm lies above the direct gap, so the index there is the real part of a complex one, which we haven't tested and which can change fast with the wavelength. The mean index doesn't rise from 656 nm to 486, where it is 3.32 and 2.09, so it has no Abbe number.", "Sunlight (AM1.5G) offers 45.7 mA/cm² above the band gap of 1.05 eV, of which a film 500 nm thick on a mirror, with no reflection at its front, absorbs 40.5 by direct transitions. With only the radiative loss of a perfect absorber with that gap, a film's efficiency would be 28.1%. That is as uncertain as the absorption near the edge.", "The shift exceeds the gap that it corrects, so the strength of the absorption near the edge is uncertain. Where that absorption is strong, the index is uncertain too, even at long wavelengths. In a magnet one shift for all transitions is crude, and those within an ion's own shell, which colour many such crystals, are missing. Local fields would lower the index and the absorption most for light polarised perpendicular to its chains. If p, d or f levels of Os form a band edge, spin–orbit coupling mixes them, which can brighten a weak or forbidden transition, though not one that parity forbids."]}, "run_times": {"this_property": ["HSE06 single point with band energies (22 atoms, 12 k-points, bands at 4 k-points, spin-polarised): 55 s on 16 vCPUs (AMD EPYC).", "r²SCAN+rVV10 single point with independent-particle optics (22 atoms, 80 k-points, 225 bands, k·p interpolation between the k-points, spin-polarised): 64 s on 16 vCPUs (AMD EPYC).", "r²SCAN+rVV10 single point with independent-particle optics (22 atoms, 80 k-points, 1 k-point for the optics, 49 empty bands, spin-polarised): 40 s on 16 vCPUs (AMD EPYC).", "Together these used 42 vCPU-minutes."]}}